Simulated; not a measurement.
{"formula": "Li2TlTaS4", "space_group": "I-42m", "property": "effective masses", "method": {"name": "r²SCAN without spin–orbit coupling or phonons, as the bare bands' conductivity masses, averaged over each edge's carriers at 300 K", "program": "The DFT code and BoltzTraP2 26.3.1", "known_error": "In our tests against HSE06 with spin–orbit coupling, r²SCAN's mean masses were 8% off for the electrons of 12 semiconductors and 13% off for the holes of nine, which were mostly too light."}, "notes": ["A carrier's mass is the harmonic mean over directions.", "The distance to the next band is the least at one k-point, among the states within 0.1 eV of the edge.", "Spin–orbit coupling on its heavy atoms can change the masses markedly.", "Coordinates of k are in the reciprocal axes of the conventional cell.", "The remaining notes are on the crystal's structure and ground state.", "The gap in r²SCAN is typically 20 to 30% too narrow, by our tests."], "structure": {"cell": {"a": 6.702, "c": 8.522}, "sites": [["Li", "4d", 0, 0.5, 0.25], ["Tl", "2a", 0, 0, 0], ["Ta", "2b", 0, 0, 0.5], ["S", "8i", 0.1951, 0.1951, 0.3437]], "relaxed_in": "r²SCAN", "starting_structure": "a calculated one from the Alexandria database"}, "values": {"electron_mass_mₑ": 1.1, "electron_masses_by_direction_mₑ": {"in the ab plane": 0.96, "along c": 1.4}, "electron_density_of_states_mass_mₑ": 3.0, "effective_density_of_conduction_states_at_300_K_per_cm3": 1.3e+20, "conduction_bottom_at": "zone-boundary point k = (0.5, 0, 0.5)", "distance_to_the_next_conduction_band_eV": 0.29, "hole_mass_mₑ": 0.7, "hole_masses_by_direction_mₑ": {"in the ab plane": 0.59, "along c": 1.1}, "hole_density_of_states_mass_mₑ": 2.7, "effective_density_of_valence_states_at_300_K_per_cm3": 1.1e+20, "valence_top_at": "zone-boundary point k = (0.5, 0, 0.5)", "distance_to_the_next_valence_band_eV": 0.67}, "ground_state": {"method": "r²SCAN", "program": "dft", "energy_above_hull_meV_per_atom": 34, "magnetic_order": "none"}, "run_times": {"this_property": ["r²SCAN single point with band energies (8 atoms, 75 k-points, bands at 40 k-points): 13 s on 4 vCPUs (Intel Xeon).", "r²SCAN single point with band energies, 5 runs (8 atoms, 75 k-points): from 11 s (bands at 259 k-points) to 20 s (bands at 320 k-points) on 16 vCPUs (Intel Xeon), summing to 74 s.", "BoltzTraP2, band interpolation and Boltzmann transport (8 atoms, 3 bands, 755 irreducible k-points): 23 s on 4 vCPUs (Intel Xeon).", "Together these used 22 vCPU-minutes."]}}